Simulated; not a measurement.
{"formula": "C4H6O6Zn", "space_group": "P2_1/c", "property": "electric field gradients and quadrupole couplings", "method": {"name": "r²SCAN+rVV10", "program": "dft", "known_error": "In our tests on 74 crystals, 83 quadrupole couplings of various elements lay typically 10% from the measured ones, and within 25% four times in five, though small ones can be far off."}, "notes": ["The gradients are for atoms at rest. Vzz is the tensor's principal value of largest size. A coupling is the size of eQVzz/h, for the isotope's tabulated quadrupole moment Q (Stone, IAEA, INDC(NDS)-0833, 2021). A site's number counts its element's sites in the structure's order.", "Our tests had no ²H. Where water or a CH₃, NH₃ or NH₄ group turns, a measured coupling is an average, and can be far smaller.", "The remaining notes are on the crystal's structure and ground state.", "The gap in r²SCAN+rVV10 is typically 20 to 30% too narrow, by our tests."], "caution": "Some of these results are doubtful; see the notes after them.", "values": {"sites": {"Zn": {"Vzz_1e21_V_per_m2": -7.57, "asymmetry": 0.38, "Vzz_axis": "towards a neighbouring O", "isotope": "67Zn", "quadrupole_coupling_size_MHz": 22.3, "highest_NQR_line_MHz": 6.52}, "H1": {"Vzz_1e21_V_per_m2": 2.82, "asymmetry": 0.04, "isotope": "2H", "quadrupole_coupling_size_MHz": 0.195, "highest_NQR_line_MHz": 0.148}, "H2": {"Vzz_1e21_V_per_m2": 2.45, "asymmetry": 0.13, "isotope": "2H", "quadrupole_coupling_size_MHz": 0.169, "highest_NQR_line_MHz": 0.132}, "H3": {"Vzz_1e21_V_per_m2": 2.87, "asymmetry": 0.11, "isotope": "2H", "quadrupole_coupling_size_MHz": 0.199, "highest_NQR_line_MHz": 0.154}, "C1": {"Vzz_1e21_V_per_m2": 3.31, "asymmetry": 0.47}, "C2": {"Vzz_1e21_V_per_m2": 3.69, "asymmetry": 0.42}, "O1": {"Vzz_1e21_V_per_m2": -11.4, "asymmetry": 0.91, "isotope": "17O", "quadrupole_coupling_size_MHz": 7.07, "highest_NQR_line_MHz": 1.9}, "O2": {"Vzz_1e21_V_per_m2": -11.0, "asymmetry": 0.76, "isotope": "17O", "quadrupole_coupling_size_MHz": 6.83, "highest_NQR_line_MHz": 1.88}, "O3": {"Vzz_1e21_V_per_m2": -9.45, "asymmetry": 0.99, "isotope": "17O", "quadrupole_coupling_size_MHz": 5.85, "highest_NQR_line_MHz": 1.55}}}, "structure": {"cell": {"a": 3.319, "b": 10.155, "c": 8.812, "beta": 95.94}, "sites": [["Zn", "2a", 0, 0, 0], ["H", "4e", 0.1684, 0.1308, 0.5645], ["H", "4e", 0.4478, 0.2084, 0.9231], ["H", "4e", 0.5248, 0.6773, 0.3923], ["C", "4e", 0.0854, 0.0558, 0.4794], ["C", "4e", 0.1627, 0.0804, 0.3191], ["O", "4e", 0.0524, 0.5084, 0.7234], ["O", "4e", 0.335, 0.1869, 0.288], ["O", "4e", 0.502, 0.1396, 0.0051]], "relaxed_in": "r²SCAN+rVV10", "starting_structure": "a measured one from the Crystallography Open Database"}, "ground_state": {"method": "r²SCAN+rVV10", "program": "dft", "energy_above_hull_meV_per_atom": 121, "magnetic_order": "none"}, "notes_on_the_results": {"notes": ["Where the asymmetry is near 1, Vzz's sign and axis say little."]}, "run_times": {"this_property": ["r²SCAN+rVV10 single point with electric field gradients (34 atoms, 132 k-points): 11 s on 16 vCPUs (AMD EPYC)."]}}